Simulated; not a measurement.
{"formula": "Y2Cr2C3", "space_group": "C2/m", "property": "vacancy", "of": {"defect": "C vacancy", "site": ["C", "2a", 0, 0, 0], "charge": 0}, "method": {"name": "r²SCAN supercell, relaxed in a fixed cell", "program": "dft", "known_error": "In 25 pure metals the vacancy's energy was 0.3 eV from the measured one on average and up to 1.1 eV off; no alloy or metallic compound was checked, and of magnetic compounds only two oxides, whose O vacancies were 0.3 and 0.9 eV too high."}, "notes": ["It is in an antiferromagnetic supercell of 84 atoms that repeats every 10.4 Å.", "In the compound the chemical potential of C is at most its element's, and wherever it is lower, the vacancy costs less by as much.", "An element's sites are numbered in the order in which the structure lists them.", "The remaining notes are on the crystal's structure and ground state.", "r²SCAN can give a metal moments that are too large, or that the real one lacks, and can choose the wrong order."], "values": {"formation_energy_with_its_atom_put_in_its_element_eV": 1.66, "the_same_with_no_atom_moved_eV": 1.91, "element_as": "graphite (space group P6_3/mmc)", "change_of_net_moment_muB": 5.8}, "structure": {"cell": {"a": 10.409, "b": 3.398, "c": 5.547, "beta": 105.75}, "sites": [["Y", "4i", 0.3943, 0, 0.6824], ["Cr", "4i", 0.1562, 0, 0.8906], ["C", "2a", 0, 0, 0], ["C", "4i", 0.2874, 0, 0.2276]], "relaxed_in": "r²SCAN", "starting_structure": "a calculated one from the Materials Project"}, "ground_state": {"method": "r²SCAN", "program": "dft", "energy_above_hull_meV_per_atom": 0, "magnetic_order": "antiferromagnetic"}, "notes_on_the_results": {"notes": ["Of the sites that DFT relaxed, the cheapest is C1.", "Relaxing moves the nearest atoms: 2 Cr by 0.09 Å outwards.", "A learned potential (PET-OMat) gave DFT its first guesses, and found no other low minimum by pushing the atoms around this vacancy. Also relaxed: C2, 0.09 eV higher (its largest move is Y's 0.12 Å)."]}, "run_times": {"this_property": ["The learned potential PET-OMat, relaxations of a supercell with a vacancy (83 atoms, 2 defect positions): 45 s on 16 vCPUs (AMD EPYC).", "r²SCAN relaxation in a fixed cell, 3 runs (20 k-points, spin-polarised): from 1.9 min (84 atoms, 5 steps) to 2.9 min (83 atoms, 6 steps) on 16 vCPUs (AMD EPYC), summing to 6.9 min.", "r²SCAN single point, 6 runs (spin-polarised): from 10 s (14 atoms, 120 k-points) to 9.9 min (83 atoms, 135 k-points) on 16 vCPUs (AMD EPYC), summing to 19 min.", "Together these used 7.0 vCPU-hours.", "Its runs, timed or not, include those on the perfect crystal, but not any shared ones behind its element's energy."]}}